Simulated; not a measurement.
{"material": "amorphous Si₀.₉Zr₀.₁O₂ on 4H-SiC", "family": "amorphous insulators on GaN and silicon carbide", "design": {"channel": "4H-SiC", "host": "Si", "guest": "Zr", "share": 0.1, "nitrogen": 0}, "what": "one periodic stack of amorphous Si₀.₉Zr₀.₁O₂ and 4H-SiC(0001), with two interfaces", "formula": "Zr4C120H24O84Si152", "method": "Quenched from the melt with the learned potential PET-MAD, and partly relaxed in r²SCAN with the channel's inner planes held. The barriers use this stack's line-up, HSE06 edges for the channel, and dielectric-dependent PBE0 edges for the vibrating glass. The channel is two mirrored halves, whose backs are capped with hydrogen and face each other across a gap.", "check_against_measurements": {"summary": "Barriers for holes were compared with 18 photoemission values from three groups, mostly of simple oxides on GaN. A change of insulator within one group's values was 0.63 eV off, against 1.03 eV for predicting no change, but among the metal oxides alone it was hardly better than predicting no change. Barriers for electrons failed the same check (1.6 eV off, no better than no change), and oxynitrides, the interface's own dipole and the other properties are unchecked.", "properties": {"barrier for holes": {"bar": "missed, with an error in a change of 0.63 eV, where 0.5 was allowed and predicting no change gives 1.03", "least_change_taken_as_resolved": "0.65 eV"}}, "failed": {"barrier for electrons": "an error in a change of 1.63 eV, against a bar of 0.50 and 1.60 for predicting no change"}}, "known_limit": "Against 12 measured cases on GaN and SiC, ten of this method's conduction edges were within about 0.8 eV, as often high as low. MgO's was about 3 eV too low, and that of an oxide of Al and Ti 1.5 eV too high. So a change in the barrier for electrons between insulators was no better than predicting none.", "caveats": ["By our own rule, a cell is partly crystallised if its cations' strongest Bragg peak is over half a perfect crystal's. Glassy ones have 0.15 to 0.4 of it, and some lie between.", "The hybrid's gaps of these glasses can miss those of real films by about 2 eV either way. Silica's is 9.9 eV against a measured 8.9 (Afanas'ev and Stesmans, 2000), and MgO's barriers on GaN are 2.3 eV for holes and 0.1 for electrons, against a measured 1.2 and 2.8 (Supardan and colleagues, 2019)."], "against_photoemission": "This very pair wasn't compared. In the check's SiO₂ on 4H-SiC, the insulator's conduction edge over the channel's valence edge is 0.13 eV above one group's measured value, and the barrier for holes is 0.88 eV above one group's measured value. This design may miss by another amount.", "quench_ps": 13.8, "partly_crystallised": false, "strongest_bragg_peak_of_the_cations": 0.189, "barriers_ev": {"electrons": 2.986, "holes": 3.269}, "r2scan_gap_at_one_k_point_ev": 2.168, "largest_force_left_ev_angstrom": 0.061, "structure_from_learned_potential": {"lattice_angstrom": [[9.228, 5.328, 0.0], [-9.228, 5.328, 0.0], [0.0, 0.0, 46.051]], "sites_fractional": [["Si", 0.0033, 0.5062, 0.5911], ["Si", 0.167, 0.8344, 0.5927], ["Si", 0.9978, 0.0001, 0.5946], ["Si", 0.1667, 0.3385, 0.5933], ["Si", 0.3342, 0.6678, 0.5939], ["Si", 0.3274, 0.1671, 0.596], ["Si", 0.4928, 0.5017, 0.5977], ["Si", 0.6714, 0.8387, 0.5968], ["Si", 0.4998, 0.0049, 0.5973], ["Si", 0.673, 0.3366, 0.5965], ["Si", 0.8381, 0.6683, 0.5952], ["Si", 0.8356, 0.1738, 0.5929], ["C", 0.1697, 0.6698, 0.5796], ["C", 0.3338, 0.0031, 0.5821], ["C", 0.1635, 0.1683, 0.5814], ["C", 0.3346, 0.5024, 0.5798], ["C", 0.5028, 0.838, 0.5833], ["C", 0.5014, 0.3359, 0.5848], ["C", 0.667, 0.6673, 0.5842], ["C", 0.8334, 0.004, 0.5814], ["C", 0.6649, 0.1685, 0.5816], ["C", 0.8333, 0.502, 0.5804], ["C", 0.9998, 0.8351, 0.5805], ["C", 0.0016, 0.3387, 0.5796], ["Si", 0.1673, 0.6669, 0.5393], ["Si", 0.3339, 0.0009, 0.5407], ["Si", 0.1661, 0.1667, 0.5404], ["Si", 0.334, 0.5004, 0.5398], ["Si", 0.5011, 0.8347, 0.5412], ["Si", 0.5004, 0.3341, 0.5417], ["Si", 0.6662, 0.6664, 0.5415], ["Si", 0.833, 0.0004, 0.5403], ["Si", 0.6655, 0.1666, 0.5406], ["Si", 0.8326, 0.5, 0.5398], ["Si", 0.9996, 0.8336, 0.5399], ["Si", 0.0005, 0.3343, 0.5393], ["C", 0.1667, 0.5, 0.5269], ["C", 0.3333, 0.8333, 0.5269], ["C", 0.1667, 1.0, 0.5269], ["C", 0.3333, 0.3333, 0.5269], ["C", 0.5, 0.6667, 0.5269], ["C", 0.5, 0.1667, 0.5269], ["C", 0.6667, 0.5, 0.5269], ["C", 0.8333, 0.8333, 0.5269], ["C", 0.6667, 1.0, 0.5269], ["C", 0.8333, 0.3333, 0.5269], ["C", 0.0, 0.6667, 0.5269], ["C", 0.0, 0.1667, 0.5269], ["Si", 0.1667, 0.5, 0.4857], ["Si", 0.3333, 0.8333, 0.4857], ["Si", 0.1667, 1.0, 0.4857], ["Si", 0.3333, 0.3333, 0.4857], ["Si", 0.5, 0.6667, 0.4857], ["Si", 0.5, 0.1667, 0.4857], ["Si", 0.6667, 0.5, 0.4857], ["Si", 0.8333, 0.8333, 0.4857], ["Si", 0.6667, 1.0, 0.4857], ["Si", 0.8333, 0.3333, 0.4857], ["Si", 0.0, 0.6667, 0.4857], ["Si", 0.0, 0.1667, 0.4857], ["C", 0.1667, 0.6667, 0.472], ["C", 0.3333, 0.0, 0.472], ["C", 0.1667, 0.1667, 0.472], ["C", 0.3333, 0.5, 0.472], ["C", 0.5, 0.8333, 0.472], ["C", 0.5, 0.3333, 0.472], ["C", 0.6667, 0.6667, 0.472], ["C", 0.8333, 0.0, 0.472], ["C", 0.6667, 0.1667, 0.472], ["C", 0.8333, 0.5, 0.472], ["C", 0.0, 0.8333, 0.472], ["C", 0.0, 0.3333, 0.472], ["Si", 0.1667, 0.6667, 0.431], ["Si", 0.3333, 0.0, 0.431], ["Si", 0.1667, 0.1667, 0.431], ["Si", 0.3333, 0.5, 0.431], ["Si", 0.5, 0.8333, 0.431], ["Si", 0.5, 0.3333, 0.431], ["Si", 0.6667, 0.6667, 0.431], ["Si", 0.8333, 0.0, 0.431], ["Si", 0.6667, 0.1667, 0.431], ["Si", 0.8333, 0.5, 0.431], ["Si", 0.0, 0.8333, 0.431], ["Si", 0.0, 0.3333, 0.431], ["C", 1.0, 0.5, 0.4175], ["C", 0.1667, 0.8333, 0.4175], ["C", 0.0, 0.0, 0.4175], ["C", 0.1667, 0.3333, 0.4175], ["C", 0.3333, 0.6667, 0.4175], ["C", 0.3333, 0.1667, 0.4175], ["C", 0.5, 0.5, 0.4175], ["C", 0.6667, 0.8333, 0.4175], ["C", 0.5, 1.0, 0.4175], ["C", 0.6667, 0.3333, 0.4175], ["C", 0.8333, 0.6667, 0.4175], ["C", 0.8333, 0.1667, 0.4175], ["Si", 1.0, 0.5, 0.3764], ["Si", 0.1667, 0.8333, 0.3764], ["Si", 0.0, 0.0, 0.3764], ["Si", 0.1667, 0.3333, 0.3764], ["Si", 0.3333, 0.6667, 0.3764], ["Si", 0.3333, 0.1667, 0.3764], ["Si", 0.5, 0.5, 0.3764], ["Si", 0.6667, 0.8333, 0.3764], ["Si", 0.5, 1.0, 0.3764], ["Si", 0.6667, 0.3333, 0.3764], ["Si", 0.8333, 0.6667, 0.3764], ["Si", 0.8333, 0.1667, 0.3764], ["C", 0.1667, 0.6667, 0.3627], ["C", 0.3333, 0.0, 0.3627], ["C", 0.1667, 0.1667, 0.3627], ["C", 0.3333, 0.5, 0.3627], ["C", 0.5, 0.8333, 0.3627], ["C", 0.5, 0.3333, 0.3627], ["C", 0.6667, 0.6667, 0.3627], ["C", 0.8333, 0.0, 0.3627], ["C", 0.6667, 0.1667, 0.3627], ["C", 0.8333, 0.5, 0.3627], ["C", 0.0, 0.8333, 0.3627], ["C", 0.0, 0.3333, 0.3627], ["H", 0.1667, 0.6667, 0.3395], ["H", 0.3333, 0.0, 0.3395], ["H", 0.1667, 0.1667, 0.3395], ["H", 0.3333, 0.5, 0.3395], ["H", 0.5, 0.8333, 0.3395], ["H", 0.5, 0.3333, 0.3395], ["H", 0.6667, 0.6667, 0.3395], ["H", 0.8333, 0.0, 0.3395], ["H", 0.6667, 0.1667, 0.3395], ["H", 0.8333, 0.5, 0.3395], ["H", 0.0, 0.8333, 0.3395], ["H", 0.0, 0.3333, 0.3395], ["Si", 0.998, 0.4956, 0.9995], ["Si", 0.1621, 0.833, 0.0009], ["Si", 0.9975, 0.9994, 0.0018], ["Si", 0.157, 0.3283, 0.0009], ["Si", 0.3317, 0.657, 0.9963], ["Si", 0.3331, 0.1729, 0.9992], ["Si", 0.5017, 0.4979, 0.0016], ["Si", 0.6653, 0.8373, 0.9982], ["Si", 0.4902, 0.9978, 0.9996], ["Si", 0.6658, 0.3308, 0.9994], ["Si", 0.8321, 0.6683, 0.0005], ["Si", 0.8306, 0.1669, 0.0007], ["C", 0.1677, 0.6651, 0.0115], ["C", 0.328, 0.0021, 0.0135], ["C", 0.165, 0.1664, 0.0138], ["C", 0.3303, 0.4952, 0.013], ["C", 0.4945, 0.8298, 0.0114], ["C", 0.501, 0.3316, 0.0145], ["C", 0.6656, 0.6699, 0.0131], ["C", 0.8304, 0.9999, 0.0136], ["C", 0.6613, 0.1624, 0.0132], ["C", 0.832, 0.4997, 0.0127], ["C", 0.997, 0.8321, 0.0155], ["C", 0.9952, 0.332, 0.0156], ["Si", 0.1674, 0.6661, 0.0538], ["Si", 0.3324, 0.0009, 0.0546], ["Si", 0.1668, 0.1667, 0.0548], ["Si", 0.3325, 0.4996, 0.0543], ["Si", 0.4986, 0.8321, 0.0537], ["Si", 0.5002, 0.3326, 0.055], ["Si", 0.6668, 0.668, 0.0545], ["Si", 0.8325, 0.9998, 0.0547], ["Si", 0.6656, 0.1659, 0.0545], ["Si", 0.8332, 0.4998, 0.0543], ["Si", 0.9995, 0.833, 0.0555], ["Si", 0.9991, 0.3332, 0.0554], ["C", 0.1667, 0.5, 0.0682], ["C", 0.3333, 0.8333, 0.0682], ["C", 0.1667, 1.0, 0.0682], ["C", 0.3333, 0.3333, 0.0682], ["C", 0.5, 0.6667, 0.0682], ["C", 0.5, 0.1667, 0.0682], ["C", 0.6667, 0.5, 0.0682], ["C", 0.8333, 0.8333, 0.0682], ["C", 0.6667, 1.0, 0.0682], ["C", 0.8333, 0.3333, 0.0682], ["C", 0.0, 0.6667, 0.0682], ["C", 0.0, 0.1667, 0.0682], ["Si", 0.1667, 0.5, 0.1094], ["Si", 0.3333, 0.8333, 0.1094], ["Si", 0.1667, 1.0, 0.1094], ["Si", 0.3333, 0.3333, 0.1094], ["Si", 0.5, 0.6667, 0.1094], ["Si", 0.5, 0.1667, 0.1094], ["Si", 0.6667, 0.5, 0.1094], ["Si", 0.8333, 0.8333, 0.1094], ["Si", 0.6667, 1.0, 0.1094], ["Si", 0.8333, 0.3333, 0.1094], ["Si", 0.0, 0.6667, 0.1094], ["Si", 0.0, 0.1667, 0.1094], ["C", 0.1667, 0.6667, 0.123], ["C", 0.3333, 0.0, 0.123], ["C", 0.1667, 0.1667, 0.123], ["C", 0.3333, 0.5, 0.123], ["C", 0.5, 0.8333, 0.123], ["C", 0.5, 0.3333, 0.123], ["C", 0.6667, 0.6667, 0.123], ["C", 0.8333, 0.0, 0.123], ["C", 0.6667, 0.1667, 0.123], ["C", 0.8333, 0.5, 0.123], ["C", 0.0, 0.8333, 0.123], ["C", 0.0, 0.3333, 0.123], ["Si", 0.1667, 0.6667, 0.164], ["Si", 0.3333, 0.0, 0.164], ["Si", 0.1667, 0.1667, 0.164], ["Si", 0.3333, 0.5, 0.164], ["Si", 0.5, 0.8333, 0.164], ["Si", 0.5, 0.3333, 0.164], ["Si", 0.6667, 0.6667, 0.164], ["Si", 0.8333, 0.0, 0.164], ["Si", 0.6667, 0.1667, 0.164], ["Si", 0.8333, 0.5, 0.164], ["Si", 0.0, 0.8333, 0.164], ["Si", 0.0, 0.3333, 0.164], ["C", 1.0, 0.5, 0.1776], ["C", 0.1667, 0.8333, 0.1776], ["C", 0.0, 0.0, 0.1776], ["C", 0.1667, 0.3333, 0.1776], ["C", 0.3333, 0.6667, 0.1776], ["C", 0.3333, 0.1667, 0.1776], ["C", 0.5, 0.5, 0.1776], ["C", 0.6667, 0.8333, 0.1776], ["C", 0.5, 1.0, 0.1776], ["C", 0.6667, 0.3333, 0.1776], ["C", 0.8333, 0.6667, 0.1776], ["C", 0.8333, 0.1667, 0.1776], ["Si", 1.0, 0.5, 0.2187], ["Si", 0.1667, 0.8333, 0.2187], ["Si", 0.0, 0.0, 0.2187], ["Si", 0.1667, 0.3333, 0.2187], ["Si", 0.3333, 0.6667, 0.2187], ["Si", 0.3333, 0.1667, 0.2187], ["Si", 0.5, 0.5, 0.2187], ["Si", 0.6667, 0.8333, 0.2187], ["Si", 0.5, 1.0, 0.2187], ["Si", 0.6667, 0.3333, 0.2187], ["Si", 0.8333, 0.6667, 0.2187], ["Si", 0.8333, 0.1667, 0.2187], ["C", 0.1667, 0.6667, 0.2324], ["C", 0.3333, 0.0, 0.2324], ["C", 0.1667, 0.1667, 0.2324], ["C", 0.3333, 0.5, 0.2324], ["C", 0.5, 0.8333, 0.2324], ["C", 0.5, 0.3333, 0.2324], ["C", 0.6667, 0.6667, 0.2324], ["C", 0.8333, 0.0, 0.2324], ["C", 0.6667, 0.1667, 0.2324], ["C", 0.8333, 0.5, 0.2324], ["C", 0.0, 0.8333, 0.2324], ["C", 0.0, 0.3333, 0.2324], ["H", 0.1667, 0.6667, 0.2556], ["H", 0.3333, 0.0, 0.2556], ["H", 0.1667, 0.1667, 0.2556], ["H", 0.3333, 0.5, 0.2556], ["H", 0.5, 0.8333, 0.2556], ["H", 0.5, 0.3333, 0.2556], ["H", 0.6667, 0.6667, 0.2556], ["H", 0.8333, 0.0, 0.2556], ["H", 0.6667, 0.1667, 0.2556], ["H", 0.8333, 0.5, 0.2556], ["H", 0.0, 0.8333, 0.2556], ["H", 0.0, 0.3333, 0.2556], ["Si", 0.4258, 0.6209, 0.7913], ["Si", 0.8449, 0.0454, 0.795], ["O", 0.0494, 0.4488, 0.8716], ["O", 0.8957, 0.838, 0.7364], ["O", 0.4546, 0.5008, 0.6327], ["O", 0.9954, 0.9836, 0.9663], ["O", 0.5387, 0.3555, 0.9207], ["O", 0.4309, 0.1532, 0.6752], ["O", 0.1247, 0.3144, 0.9662], ["O", 0.1423, 0.939, 0.7774], ["O", 0.3447, 0.2048, 0.9636], ["Si", 0.6191, 0.8356, 0.9291], ["O", 0.7695, 0.5801, 0.7649], ["Si", 0.4421, 0.3764, 0.8285], ["O", 0.1537, 0.8055, 0.6276], ["O", 0.6709, 0.8575, 0.9629], ["Si", 0.1698, 0.6061, 0.8832], ["O", 0.8539, 0.2094, 0.6275], ["O", 0.8322, 0.8071, 0.6776], ["O", 0.0122, 0.8575, 0.9196], ["O", 0.4864, 0.7737, 0.8072], ["O", 0.8512, 0.6938, 0.965], ["Si", 0.8112, 0.4603, 0.781], ["O", 0.4035, 0.1043, 0.7564], ["O", 0.5809, 0.14, 0.9183], ["Si", 0.9449, 0.8235, 0.8558], ["O", 0.0859, 0.4482, 0.8145], ["Si", 0.6566, 0.3066, 0.929], ["O", 0.6546, 0.627, 0.7171], ["O", 0.302, 0.957, 0.9143], ["O", 0.2887, 0.5929, 0.9017], ["Zr", 0.9281, 0.8063, 0.7785], ["Si", 0.564, 0.9336, 0.8219], ["O", 0.9944, 0.5151, 0.6288], ["O", 0.1738, 0.127, 0.7396], ["Si", 0.762, 0.4888, 0.8482], ["O", 0.1976, 0.8909, 0.7244], ["O", 0.3238, 0.4029, 0.928], ["Si", 0.7803, 0.9966, 0.8742], ["O", 0.2374, 0.7176, 0.8559], ["O", 0.0566, 0.697, 0.6782], ["O", 0.4609, 0.9982, 0.9651], ["O", 0.2068, 0.2286, 0.6784], ["O", 0.8431, 0.6524, 0.863], ["O", 0.3244, 0.6508, 0.629], ["O", 0.8073, 0.877, 0.7937], ["Si", 0.2309, 0.017, 0.7484], ["O", 0.4371, 0.976, 0.8248], ["O", 0.1905, 0.2762, 0.7879], ["O", 0.7141, 0.3463, 0.632], ["O", 0.3451, 0.878, 0.6795], ["Zr", 0.2227, 0.8523, 0.8294], ["O", 0.1715, 0.362, 0.6283], ["Si", 0.1401, 0.8452, 0.9035], ["O", 0.1385, 0.8364, 0.9657], ["Zr", 0.0786, 0.3084, 0.6936], ["Zr", 0.1339, 0.3015, 0.8272], ["O", 0.1551, 0.7166, 0.7975], ["O", 0.6392, 0.9302, 0.8526], ["O", 0.9302, 0.3712, 0.675], ["Si", 0.7613, 0.057, 0.6976], ["O", 0.7471, 0.9361, 0.9073], ["O", 0.2941, 0.2758, 0.8459], ["O", 0.8208, 0.5132, 0.8141], ["Si", 0.4519, 0.99, 0.9301], ["O", 0.5415, 0.6249, 0.7679], ["O", 0.4983, 0.0176, 0.6326], ["O", 0.9474, 0.1261, 0.8226], ["O", 0.8694, 0.6672, 0.6308], ["O", 0.1014, 0.6794, 0.9043], ["O", 0.8794, 0.1877, 0.7155], ["O", 0.98, 0.9794, 0.6298], ["O", 0.9983, 0.4702, 0.9645], ["O", 0.1563, 0.9692, 0.6731], ["O", 0.8422, 0.1834, 0.9653], ["O", 0.3, 0.1584, 0.6303], ["Si", 0.2732, 0.1367, 0.6654], ["O", 0.5913, 0.444, 0.8466], ["Si", 0.5091, 0.2619, 0.77], ["O", 0.4058, 0.5028, 0.8164], ["O", 0.8654, 0.0605, 0.67], ["Si", 0.1225, 0.5575, 0.7881], ["Si", 0.4272, 0.3558, 0.9443], ["O", 0.1415, 0.346, 0.7342], ["Si", 0.1101, 0.219, 0.757], ["O", 0.4876, 0.8661, 0.9219], ["Si", 0.1899, 0.8568, 0.69], ["Si", 0.6121, 0.5516, 0.7484], ["Si", 0.8914, 0.3328, 0.8882], ["Si", 0.988, 0.321, 0.9507], ["O", 0.7915, 0.37, 0.862], ["O", 0.6974, 0.8509, 0.6321], ["O", 0.5415, 0.6646, 0.9223], ["Si", 0.4784, 0.0317, 0.668], ["O", 0.669, 0.3261, 0.9643], ["O", 0.8466, 0.1694, 0.8748], ["O", 0.9384, 0.1188, 0.7659], ["O", 0.8103, 0.3847, 0.9136], ["O", 0.9914, 0.3132, 0.9167], ["O", 0.5157, 0.4899, 0.9669], ["Si", 0.9947, 0.8408, 0.954], ["Si", 0.7753, 0.797, 0.7113], ["O", 0.5118, 0.3793, 0.7468], ["O", 0.6982, 0.8963, 0.712], ["Si", 0.0164, 0.6764, 0.6443], ["O", 0.6284, 0.0719, 0.6838], ["O", 0.1142, 0.8849, 0.8699], ["Si", 0.3681, 0.5728, 0.9293], ["O", 0.3351, 0.631, 0.9606], ["O", 0.679, 0.3025, 0.7727], ["O", 0.4606, 0.2891, 0.8012], ["O", 0.6919, 0.0419, 0.7994], ["O", 0.2752, 0.5816, 0.7745], ["Si", 0.8446, 0.9199, 0.6526], ["O", 0.9691, 0.496, 0.7691], ["Si", 0.8594, 0.3453, 0.6445], ["O", 0.0043, 0.8342, 0.823], ["O", 0.8831, 0.9283, 0.8638], ["O", 0.2545, 0.4988, 0.6772], ["Si", 0.3071, 0.5042, 0.645]]}, "structure_after_r2scan": {"lattice_angstrom": [[9.228, 5.328, 0.0], [-9.228, 5.328, 0.0], [0.0, 0.0, 46.051]], "sites_fractional": [["Si", 0.0034, 0.5044, 0.5911], ["Si", 0.1676, 0.8332, 0.5928], ["Si", 0.9993, 0.9994, 0.5947], ["Si", 0.1673, 0.3371, 0.5935], ["Si", 0.3344, 0.6666, 0.5942], ["Si", 0.3288, 0.1654, 0.5964], ["Si", 0.4935, 0.5006, 0.5977], ["Si", 0.6727, 0.8377, 0.5971], ["Si", 0.5012, 0.0035, 0.5972], ["Si", 0.673, 0.3352, 0.5965], ["Si", 0.8387, 0.6672, 0.5953], ["Si", 0.836, 0.1722, 0.593], ["C", 0.1702, 0.6686, 0.5797], ["C", 0.3348, 0.0018, 0.5822], ["C", 0.1653, 0.1675, 0.5816], ["C", 0.335, 0.5015, 0.5799], ["C", 0.5036, 0.8367, 0.5835], ["C", 0.5017, 0.3349, 0.5849], ["C", 0.6676, 0.6664, 0.5843], ["C", 0.8345, 0.0031, 0.5815], ["C", 0.6656, 0.1673, 0.5816], ["C", 0.8337, 0.5009, 0.5805], ["C", 0.0008, 0.8345, 0.5806], ["C", 0.0021, 0.3371, 0.5797], ["Si", 0.1674, 0.6666, 0.5394], ["Si", 0.3339, 0.0005, 0.5408], ["Si", 0.1663, 0.1665, 0.5405], ["Si", 0.334, 0.5002, 0.54], ["Si", 0.5012, 0.8343, 0.5413], ["Si", 0.5005, 0.3338, 0.5417], ["Si", 0.6664, 0.6662, 0.5415], ["Si", 0.8331, 0.0003, 0.5405], ["Si", 0.6656, 0.1664, 0.5406], ["Si", 0.8326, 0.4998, 0.5399], ["Si", 0.9998, 0.8335, 0.5401], ["Si", 0.0006, 0.3341, 0.5394], ["C", 0.1667, 0.5, 0.5269], ["C", 0.3333, 0.8333, 0.5269], ["C", 0.1667, 1.0, 0.5269], ["C", 0.3333, 0.3333, 0.5269], ["C", 0.5, 0.6667, 0.5269], ["C", 0.5, 0.1667, 0.5269], ["C", 0.6667, 0.5, 0.5269], ["C", 0.8333, 0.8333, 0.5269], ["C", 0.6667, 1.0, 0.5269], ["C", 0.8333, 0.3333, 0.5269], ["C", 0.0, 0.6667, 0.5269], ["C", 0.0, 0.1667, 0.5269], ["Si", 0.1667, 0.5, 0.4857], ["Si", 0.3333, 0.8333, 0.4857], ["Si", 0.1667, 1.0, 0.4857], ["Si", 0.3333, 0.3333, 0.4857], ["Si", 0.5, 0.6667, 0.4857], ["Si", 0.5, 0.1667, 0.4857], ["Si", 0.6667, 0.5, 0.4857], ["Si", 0.8333, 0.8333, 0.4857], ["Si", 0.6667, 1.0, 0.4857], ["Si", 0.8333, 0.3333, 0.4857], ["Si", 0.0, 0.6667, 0.4857], ["Si", 0.0, 0.1667, 0.4857], ["C", 0.1667, 0.6667, 0.472], ["C", 0.3333, 0.0, 0.472], ["C", 0.1667, 0.1667, 0.472], ["C", 0.3333, 0.5, 0.472], ["C", 0.5, 0.8333, 0.472], ["C", 0.5, 0.3333, 0.472], ["C", 0.6667, 0.6667, 0.472], ["C", 0.8333, 0.0, 0.472], ["C", 0.6667, 0.1667, 0.472], ["C", 0.8333, 0.5, 0.472], ["C", 0.0, 0.8333, 0.472], ["C", 0.0, 0.3333, 0.472], ["Si", 0.1667, 0.6667, 0.431], ["Si", 0.3333, 0.0, 0.431], ["Si", 0.1667, 0.1667, 0.431], ["Si", 0.3333, 0.5, 0.431], ["Si", 0.5, 0.8333, 0.431], ["Si", 0.5, 0.3333, 0.431], ["Si", 0.6667, 0.6667, 0.431], ["Si", 0.8333, 0.0, 0.431], ["Si", 0.6667, 0.1667, 0.431], ["Si", 0.8333, 0.5, 0.431], ["Si", 0.0, 0.8333, 0.431], ["Si", 0.0, 0.3333, 0.431], ["C", 1.0, 0.5, 0.4175], ["C", 0.1667, 0.8333, 0.4175], ["C", 0.0, 0.0, 0.4175], ["C", 0.1667, 0.3333, 0.4175], ["C", 0.3333, 0.6667, 0.4175], ["C", 0.3333, 0.1667, 0.4175], ["C", 0.5, 0.5, 0.4175], ["C", 0.6667, 0.8333, 0.4175], ["C", 0.5, 1.0, 0.4175], ["C", 0.6667, 0.3333, 0.4175], ["C", 0.8333, 0.6667, 0.4175], ["C", 0.8333, 0.1667, 0.4175], ["Si", 1.0, 0.5, 0.3764], ["Si", 0.1667, 0.8333, 0.3764], ["Si", 0.0, 0.0, 0.3764], ["Si", 0.1667, 0.3333, 0.3764], ["Si", 0.3333, 0.6667, 0.3764], ["Si", 0.3333, 0.1667, 0.3764], ["Si", 0.5, 0.5, 0.3764], ["Si", 0.6667, 0.8333, 0.3764], ["Si", 0.5, 1.0, 0.3764], ["Si", 0.6667, 0.3333, 0.3764], ["Si", 0.8333, 0.6667, 0.3764], ["Si", 0.8333, 0.1667, 0.3764], ["C", 0.1667, 0.6667, 0.3627], ["C", 0.3333, 0.0, 0.3627], ["C", 0.1667, 0.1667, 0.3627], ["C", 0.3333, 0.5, 0.3627], ["C", 0.5, 0.8333, 0.3627], ["C", 0.5, 0.3333, 0.3627], ["C", 0.6667, 0.6667, 0.3627], ["C", 0.8333, 0.0, 0.3627], ["C", 0.6667, 0.1667, 0.3627], ["C", 0.8333, 0.5, 0.3627], ["C", 0.0, 0.8333, 0.3627], ["C", 0.0, 0.3333, 0.3627], ["H", 0.1667, 0.6667, 0.3395], ["H", 0.3333, 0.0, 0.3395], ["H", 0.1667, 0.1667, 0.3395], ["H", 0.3333, 0.5, 0.3395], ["H", 0.5, 0.8333, 0.3395], ["H", 0.5, 0.3333, 0.3395], ["H", 0.6667, 0.6667, 0.3395], ["H", 0.8333, 0.0, 0.3395], ["H", 0.6667, 0.1667, 0.3395], ["H", 0.8333, 0.5, 0.3395], ["H", 0.0, 0.8333, 0.3395], ["H", 0.0, 0.3333, 0.3395], ["Si", 0.9987, 0.4951, 0.9996], ["Si", 0.1634, 0.8322, 0.0009], ["Si", 0.9988, 0.9987, 0.0017], ["Si", 0.1586, 0.3282, 0.0013], ["Si", 0.3332, 0.6569, 0.9967], ["Si", 0.3342, 0.172, 0.9995], ["Si", 0.5023, 0.4969, 0.0018], ["Si", 0.6663, 0.8364, 0.9984], ["Si", 0.4916, 0.9967, 0.9997], ["Si", 0.667, 0.3304, 0.9996], ["Si", 0.833, 0.6675, 0.0005], ["Si", 0.8316, 0.1659, 0.001], ["C", 0.1685, 0.6645, 0.0115], ["C", 0.3293, 0.0013, 0.0134], ["C", 0.1658, 0.1657, 0.0138], ["C", 0.3316, 0.4949, 0.0132], ["C", 0.4959, 0.8295, 0.0116], ["C", 0.5022, 0.3312, 0.0146], ["C", 0.6663, 0.6691, 0.013], ["C", 0.8316, 0.9991, 0.0136], ["C", 0.6622, 0.1618, 0.0132], ["C", 0.833, 0.4994, 0.0127], ["C", 0.9981, 0.8315, 0.0154], ["C", 0.9963, 0.3317, 0.0157], ["Si", 0.1675, 0.666, 0.0537], ["Si", 0.3324, 0.0008, 0.0545], ["Si", 0.1668, 0.1665, 0.0547], ["Si", 0.3327, 0.4993, 0.0544], ["Si", 0.4988, 0.832, 0.0537], ["Si", 0.5004, 0.3323, 0.0549], ["Si", 0.667, 0.6678, 0.0544], ["Si", 0.8327, 0.9996, 0.0546], ["Si", 0.6656, 0.1657, 0.0544], ["Si", 0.8333, 0.4998, 0.0542], ["Si", 0.9996, 0.8329, 0.0553], ["Si", 0.9992, 0.3331, 0.0554], ["C", 0.1667, 0.5, 0.0682], ["C", 0.3333, 0.8333, 0.0682], ["C", 0.1667, 1.0, 0.0682], ["C", 0.3333, 0.3333, 0.0682], ["C", 0.5, 0.6667, 0.0682], ["C", 0.5, 0.1667, 0.0682], ["C", 0.6667, 0.5, 0.0682], ["C", 0.8333, 0.8333, 0.0682], ["C", 0.6667, 1.0, 0.0682], ["C", 0.8333, 0.3333, 0.0682], ["C", 0.0, 0.6667, 0.0682], ["C", 0.0, 0.1667, 0.0682], ["Si", 0.1667, 0.5, 0.1094], ["Si", 0.3333, 0.8333, 0.1094], ["Si", 0.1667, 1.0, 0.1094], ["Si", 0.3333, 0.3333, 0.1094], ["Si", 0.5, 0.6667, 0.1094], ["Si", 0.5, 0.1667, 0.1094], ["Si", 0.6667, 0.5, 0.1094], ["Si", 0.8333, 0.8333, 0.1094], ["Si", 0.6667, 1.0, 0.1094], ["Si", 0.8333, 0.3333, 0.1094], ["Si", 0.0, 0.6667, 0.1094], ["Si", 0.0, 0.1667, 0.1094], ["C", 0.1667, 0.6667, 0.123], ["C", 0.3333, 0.0, 0.123], ["C", 0.1667, 0.1667, 0.123], ["C", 0.3333, 0.5, 0.123], ["C", 0.5, 0.8333, 0.123], ["C", 0.5, 0.3333, 0.123], ["C", 0.6667, 0.6667, 0.123], ["C", 0.8333, 0.0, 0.123], ["C", 0.6667, 0.1667, 0.123], ["C", 0.8333, 0.5, 0.123], ["C", 0.0, 0.8333, 0.123], ["C", 0.0, 0.3333, 0.123], ["Si", 0.1667, 0.6667, 0.164], ["Si", 0.3333, 0.0, 0.164], ["Si", 0.1667, 0.1667, 0.164], ["Si", 0.3333, 0.5, 0.164], ["Si", 0.5, 0.8333, 0.164], ["Si", 0.5, 0.3333, 0.164], ["Si", 0.6667, 0.6667, 0.164], ["Si", 0.8333, 0.0, 0.164], ["Si", 0.6667, 0.1667, 0.164], ["Si", 0.8333, 0.5, 0.164], ["Si", 0.0, 0.8333, 0.164], ["Si", 0.0, 0.3333, 0.164], ["C", 1.0, 0.5, 0.1776], ["C", 0.1667, 0.8333, 0.1776], ["C", 0.0, 0.0, 0.1776], ["C", 0.1667, 0.3333, 0.1776], ["C", 0.3333, 0.6667, 0.1776], ["C", 0.3333, 0.1667, 0.1776], ["C", 0.5, 0.5, 0.1776], ["C", 0.6667, 0.8333, 0.1776], ["C", 0.5, 1.0, 0.1776], ["C", 0.6667, 0.3333, 0.1776], ["C", 0.8333, 0.6667, 0.1776], ["C", 0.8333, 0.1667, 0.1776], ["Si", 1.0, 0.5, 0.2187], ["Si", 0.1667, 0.8333, 0.2187], ["Si", 0.0, 0.0, 0.2187], ["Si", 0.1667, 0.3333, 0.2187], ["Si", 0.3333, 0.6667, 0.2187], ["Si", 0.3333, 0.1667, 0.2187], ["Si", 0.5, 0.5, 0.2187], ["Si", 0.6667, 0.8333, 0.2187], ["Si", 0.5, 1.0, 0.2187], ["Si", 0.6667, 0.3333, 0.2187], ["Si", 0.8333, 0.6667, 0.2187], ["Si", 0.8333, 0.1667, 0.2187], ["C", 0.1667, 0.6667, 0.2324], ["C", 0.3333, 0.0, 0.2324], ["C", 0.1667, 0.1667, 0.2324], ["C", 0.3333, 0.5, 0.2324], ["C", 0.5, 0.8333, 0.2324], ["C", 0.5, 0.3333, 0.2324], ["C", 0.6667, 0.6667, 0.2324], ["C", 0.8333, 0.0, 0.2324], ["C", 0.6667, 0.1667, 0.2324], ["C", 0.8333, 0.5, 0.2324], ["C", 0.0, 0.8333, 0.2324], ["C", 0.0, 0.3333, 0.2324], ["H", 0.1667, 0.6667, 0.2556], ["H", 0.3333, 0.0, 0.2556], ["H", 0.1667, 0.1667, 0.2556], ["H", 0.3333, 0.5, 0.2556], ["H", 0.5, 0.8333, 0.2556], ["H", 0.5, 0.3333, 0.2556], ["H", 0.6667, 0.6667, 0.2556], ["H", 0.8333, 0.0, 0.2556], ["H", 0.6667, 0.1667, 0.2556], ["H", 0.8333, 0.5, 0.2556], ["H", 0.0, 0.8333, 0.2556], ["H", 0.0, 0.3333, 0.2556], ["Si", 0.4397, 0.6041, 0.7911], ["Si", 0.8572, 0.0264, 0.7933], ["O", 0.0473, 0.4494, 0.8727], ["O", 0.9109, 0.829, 0.7358], ["O", 0.4557, 0.4998, 0.6328], ["O", 0.998, 0.9818, 0.9663], ["O", 0.5419, 0.3536, 0.921], ["O", 0.4348, 0.146, 0.6757], ["O", 0.1273, 0.3153, 0.9665], ["O", 0.1601, 0.9302, 0.7772], ["O", 0.3466, 0.2032, 0.9639], ["Si", 0.6238, 0.8314, 0.9291], ["O", 0.7871, 0.5653, 0.7632], ["Si", 0.4562, 0.3584, 0.8264], ["O", 0.1535, 0.8032, 0.6278], ["O", 0.6726, 0.8557, 0.963], ["Si", 0.1719, 0.6028, 0.884], ["O", 0.8538, 0.2068, 0.6277], ["O", 0.8406, 0.8078, 0.6774], ["O", 0.0177, 0.857, 0.9192], ["O", 0.5042, 0.7542, 0.808], ["O", 0.8533, 0.6933, 0.9649], ["Si", 0.827, 0.4445, 0.7797], ["O", 0.4188, 0.0916, 0.7542], ["O", 0.5864, 0.1391, 0.919], ["Si", 0.9535, 0.8125, 0.8548], ["O", 0.1081, 0.4361, 0.8155], ["Si", 0.6609, 0.3062, 0.9292], ["O", 0.6681, 0.6232, 0.7168], ["O", 0.3082, 0.9564, 0.9143], ["O", 0.2901, 0.5898, 0.9026], ["Zr", 0.9458, 0.7916, 0.7777], ["Si", 0.5767, 0.9177, 0.821], ["O", 0.9945, 0.5122, 0.629], ["O", 0.1867, 0.1109, 0.7375], ["Si", 0.7729, 0.4753, 0.8468], ["O", 0.2053, 0.8727, 0.7244], ["O", 0.3257, 0.3996, 0.9281], ["Si", 0.7895, 0.9869, 0.874], ["O", 0.2444, 0.7122, 0.8564], ["O", 0.0569, 0.6906, 0.6779], ["O", 0.4606, 0.9917, 0.9651], ["O", 0.2106, 0.2241, 0.678], ["O", 0.8567, 0.6397, 0.8613], ["O", 0.3236, 0.6482, 0.6293], ["O", 0.8204, 0.8581, 0.7923], ["Si", 0.245, 0.0038, 0.7475], ["O", 0.4482, 0.958, 0.8228], ["O", 0.2044, 0.2591, 0.7851], ["O", 0.7136, 0.3438, 0.632], ["O", 0.3472, 0.8692, 0.6782], ["Zr", 0.2343, 0.8439, 0.8288], ["O", 0.1722, 0.3598, 0.6285], ["Si", 0.1465, 0.8452, 0.9035], ["O", 0.1397, 0.8343, 0.9657], ["Zr", 0.0785, 0.3012, 0.6925], ["Zr", 0.1521, 0.2811, 0.8247], ["O", 0.1614, 0.7, 0.7978], ["O", 0.6492, 0.921, 0.8523], ["O", 0.9264, 0.3662, 0.6751], ["Si", 0.7654, 0.0525, 0.6986], ["O", 0.754, 0.9243, 0.9071], ["O", 0.3085, 0.2489, 0.8431], ["O", 0.8332, 0.4967, 0.8128], ["Si", 0.4577, 0.9879, 0.9302], ["O", 0.5567, 0.605, 0.7684], ["O", 0.5043, 0.0161, 0.6326], ["O", 0.9617, 0.1094, 0.8205], ["O", 0.8701, 0.6654, 0.6309], ["O", 0.1075, 0.6799, 0.905], ["O", 0.8811, 0.1871, 0.716], ["O", 0.984, 0.9803, 0.63], ["O", 0.9988, 0.4682, 0.9645], ["O", 0.1613, 0.965, 0.6746], ["O", 0.8446, 0.1819, 0.9656], ["O", 0.3039, 0.1525, 0.6308], ["Si", 0.2779, 0.1315, 0.6658], ["O", 0.6038, 0.4351, 0.8446], ["Si", 0.5273, 0.2496, 0.7673], ["O", 0.4106, 0.4796, 0.8155], ["O", 0.8711, 0.0601, 0.6708], ["Si", 0.1378, 0.5433, 0.7889], ["Si", 0.4293, 0.3531, 0.9444], ["O", 0.1489, 0.329, 0.7325], ["Si", 0.1206, 0.2009, 0.7546], ["O", 0.4965, 0.8672, 0.9211], ["Si", 0.1934, 0.8475, 0.6897], ["Si", 0.6297, 0.5398, 0.7473], ["Si", 0.8939, 0.3238, 0.8883], ["Si", 0.9897, 0.3193, 0.9511], ["O", 0.7902, 0.3504, 0.8614], ["O", 0.701, 0.8509, 0.6325], ["O", 0.543, 0.6601, 0.9228], ["Si", 0.4817, 0.0245, 0.6678], ["O", 0.6727, 0.3259, 0.9644], ["O", 0.8568, 0.16, 0.875], ["O", 0.9501, 0.0988, 0.764], ["O", 0.8127, 0.3814, 0.913], ["O", 0.9912, 0.3068, 0.9172], ["O", 0.516, 0.4872, 0.967], ["Si", 0.9973, 0.8396, 0.9537], ["Si", 0.7884, 0.7939, 0.7115], ["O", 0.5319, 0.3676, 0.7441], ["O", 0.7126, 0.8944, 0.7135], ["Si", 0.0163, 0.6733, 0.6441], ["O", 0.6279, 0.0588, 0.6846], ["O", 0.122, 0.8798, 0.8694], ["Si", 0.3701, 0.5694, 0.93], ["O", 0.338, 0.6303, 0.961], ["O", 0.6957, 0.2872, 0.7707], ["O", 0.48, 0.2784, 0.7986], ["O", 0.7043, 0.0228, 0.798], ["O", 0.2906, 0.5708, 0.7745], ["Si", 0.8488, 0.9199, 0.6526], ["O", 0.9856, 0.4765, 0.7694], ["Si", 0.8577, 0.3421, 0.6445], ["O", 0.0159, 0.8247, 0.8221], ["O", 0.8883, 0.914, 0.8631], ["O", 0.2551, 0.4945, 0.6774], ["Si", 0.3081, 0.5022, 0.6451]]}, "definitions": "The barrier for holes is the channel's valence edge less the insulator's, and that for electrons is the insulator's conduction edge less the channel's. By our own rule, the glass's valence edge passes over one filled level for every 20 anions, which in oxides usually puts it 0.2 to 0.7 eV under the highest, and with nitrogen can put it further. Its conduction edge passes over up to as many empty levels that are spread over fewer than ten atoms.", "run_times": ["r²SCAN and HSE06 on the channel's crystal (8 atoms): 8 s on 16 vCPUs (Intel Xeon).", "melt, quench and vibrations of the glass with PET-MAD, 6 runs (114 atoms): 2,374 to 2,482 s each on 4 vCPUs (AMD EPYC).", "r²SCAN relaxation of the glass in the DFT code, 6 runs (114 atoms): 124 to 277 s each on 16 vCPUs (AMD EPYC, Intel Xeon).", "levels of the glass in the DFT code, once with HSE06 and twice with dielectric-dependent PBE0, 6 runs (114 atoms): 188 to 464 s each on 16 vCPUs (AMD EPYC, Intel Xeon).", "melt and quench of the insulator on the channel with PET-MAD, 10 runs (288 atoms): 868 to 1,802 s each on 16 vCPUs (AMD EPYC, Intel Xeon).", "r²SCAN relaxation of the stack in the DFT code, 10 runs (384 atoms): 182 to 245 s each on 16 vCPUs (AMD EPYC)."]}